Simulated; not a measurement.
{"formula": "Cs2AgBiBr6", "space_group": "Fm-3m", "property": "the optical frequencies, with the atoms that move in each", "method": {"name": "lattice dynamics at Γ, starting from the crystal as relaxed in revPBE+D3", "program": "our DFT code", "run_in": "revPBE+D3", "as_run": ["Our DFT code calculated the vibrations at Γ by perturbation theory in revPBE+D3, for the relaxed crystal."], "in_general": "The harmonic frequencies at the zone centre of the primitive cell are calculated in the ground state's own method and magnetic order, for a metal or an insulator. They leave out the longitudinal shift, anharmonicity and the rest of the zone, so they can't show that a crystal is stable. Against 15 or more crystals' measurements, r²SCAN's and HSE06's highest frequency was typically 2 or 3% off, more if soft. Our DFT code gives the force constants, or VASP the forces on displaced atoms, from which our own scripts take them. The scripts impose the crystal's symmetry and the acoustic sum rule, and find the modes."}, "notes": ["Our DFT code calculated the vibrations at Γ by perturbation theory in revPBE+D3, for the relaxed crystal."], "caution": "Some of these results are doubtful; see the notes after them.", "values": {"lowest_optical_vibration_at_Γ_in_cm⁻¹": -16, "highest_vibration_at_Γ_without_the_longitudinal_shift_in_cm⁻¹": 171}, "structure": {"cell": {"a": 11.363}, "sites": [["Cs", "8c", 0.25, 0.25, 0.25], ["Ag", "4a", 0, 0, 0], ["Bi", "4b", 0.5, 0.5, 0.5], ["Br", "24e", 0.248, 0, 0]], "relaxed_in": "revPBE+D3", "starting_structure": "a calculated one from the Materials Project"}, "notes_on_the_results": {"notes": ["Optical vibrations at Γ in cm⁻¹, each with the element that has the largest share of its kinetic energy: 16i (×3, 100% Br), 36 (×3, 98% Cs), 37 (×3, 68% Cs), 43 (×3, 100% Br), 50 (×3, 65% Br), 68 (×3, 98% Br), 94 (×3, 56% Ag), 130 (×2, 100% Br), 139 (×3, 70% Br), 171 (100% Br). In a polar crystal these are the transverse frequencies.", "The lowest frequency is too near zero to tell whether the crystal would distort, since for such a vibration a real one under 20 cm⁻¹ can't be told from an imaginary one.", "With an imaginary vibration, no element's frequency in step with its copies is given, nor the root mean square of all."], "on_the_method": {"caveats": ["The lowest frequency is too near zero to tell whether the crystal would distort, since for such a vibration a real one under 20 cm⁻¹ can't be told from an imaginary one."]}}, "run_times": {"this_calculation": ["Our DFT code, revPBE+D3 DFPT Γ-point phonons with their ground state (10 atoms, 4×4×4 k-mesh): 34 s on 16 vCPUs (Intel Xeon)."]}}